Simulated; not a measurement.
{"formula": "Pr2Te4O11", "space_group": "C2/c", "property": "Bader charges", "method": {"name": "r²SCAN, with Bader's analysis of the density", "program": "our DFT code", "known_error": "In our tests on ten compounds of lanthanides with 4f in the core, our DFT code's charge on the lanthanide was 0.03 to 0.08 e higher than VASP's, and no other element's differed by more."}, "notes": ["A Bader charge is not an oxidation state: in a salt it's usually smaller, and in an alloy it also counts how the atoms share the space.", "Our own script averages the atoms' charges, and gives any maximum of the density on a bond between two like atoms of a non-metal or metalloid to those atoms.", "The values leave out spin–orbit coupling.", "The remaining notes are on the crystal's structure and ground state.", "Pr is calculated as trivalent, with its 4f electrons held in the core, so their moment and levels are left out. Its PAW file is pslibrary's, regenerated with an added f projector that was set by agreement with VASP.", "Pr's filled 4f level can really lie above the anions' bands, and narrow the gap greatly.", "The gap in r²SCAN is usually too narrow, unless a real 4f level lies inside it.", "The ground state's values with spin–orbit coupling are our DFT code's without it, plus the changes that VASP finds in r²SCAN, since our DFT code can't add it with our PAW files that hold 4f electrons in the core."], "values": {"mean_charges_e": {"Pr": 2.33, "Te": 2.34, "O": -1.28}, "mean_basin_volumes_Å3": {"Pr": 16.4, "Te": 18.4, "O": 14.7}}, "structure": {"cell": {"a": 12.756, "b": 5.283, "c": 16.475, "beta": 105.44}, "sites": [["Pr", "8f", 0.1178, 0.2449, 0.0375], ["Te", "8f", 0.1184, 0.2261, 0.7011], ["Te", "8f", 0.1319, 0.2205, 0.3727], ["O", "4e", 0, 0.6522, 0.25], ["O", "8f", 0.0255, 0.0953, 0.6008], ["O", "8f", 0.0734, 0.3765, 0.4531], ["O", "8f", 0.1456, 0.45, 0.1716], ["O", "8f", 0.2073, 0.0389, 0.9421], ["O", "8f", 0.2515, 0.4312, 0.3727]], "relaxed_in": "r²SCAN", "starting_structure": "a measured one from the Crystallography Open Database"}, "ground_state": {"method": "r²SCAN", "program": "our DFT code", "energy_above_hull_meV_per_atom": 0, "magnetic_order_without_4f_moments": "none"}, "run_times": {"this_property": ["Our DFT code, r²SCAN single point with Bader charges (34 atoms, 98 k-points): 42 s on 16 vCPUs (AMD EPYC)."]}}